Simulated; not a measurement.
{"formula": "MoO2", "space_group": "P4_2/mnm", "property": "band gap", "method": {"name": "HSE06, without phonons or spin–orbit coupling", "program": "dft"}, "notes": ["HSE06 exaggerates a metal's splitting of the spins, and can make a half-metal of one that really has no such gap, or no moments.", "The calculation keeps the crystal's symmetry, so it could miss a gap that needs orbitals or charges to order, or atoms to pair.", "Spin–orbit coupling, which is left out, can open a gap in a partly filled 4d or 5d shell.", "An atomic sphere holds only a third to three quarters of a 4d or 5d ion's spin.", "The remaining notes are on the crystal's structure and ground state.", "r²SCAN+U can choose the wrong magnetic order, or give one to a crystal that really has none."], "caution": "Some of these results are doubtful; see the notes after them.", "values": {"band_gap_eV": 0.0, "gap_of_one_spin_eV": 4.23, "sizes_of_the_largest_moments_within_atomic_spheres_μB": {"Mo": 1.18}}, "structure": {"cell": {"a": 4.655, "c": 3.201}, "sites": [["Mo", "2a", 0, 0, 0], ["O", "4f", 0.3033, 0.3033, 0]], "relaxed_in": "r²SCAN+U (U = 2.7 eV on Mo)", "starting_structure": "a calculated one from the Materials Project"}, "ground_state": {"method": "r²SCAN+U", "program": "dft", "energy_above_hull_meV_per_atom": 0, "band_gap_eV": 0.0, "magnetic_order": "ferromagnetic"}, "notes_on_the_results": {"notes": ["It is a half-metal in HSE06: the minority spin has a gap of 4.23 eV, with the Fermi level about 3.1 eV above the gap's lower edge.", "In r²SCAN+U it is a half-metal too.", "The remaining notes are on the crystal's structure and ground state.", "The crystal's relaxation moved far from the starting structure.", "The crystal's relaxation began in space group P2_1/c with 12 atoms in the primitive cell, and ended within 0.03 Å of the higher symmetry of space group P4_2/mnm.", "One compound that might be among its lowest competing phases, Mo₄O₁₁ (from the Materials Project, space group Pna2_1, with 60 atoms in its primitive cell), went uncalculated, so the energy above the hull may be too low.", "Learned potentials relaxed some other structures of this formula and put them higher, and DFT didn't calculate them, so one may still be lower.", "The crystal comes out as a metal with its U, which suits insulators: a U favours moments, and an order of charges or orbitals that would open a gap can be missed.", "A U works against bonds between atoms of Mo or W, and favours moments in their place: in our tests with r²SCAN, it removed the pairs of MoO₂'s measured structure, and took the real La₂Mo₂O₇ from 9 to 67 meV per atom above the hull. Here such atoms have moments and lie near enough to bond, so those moments, the structure and any gap may be false, and the crystal may seem more stable than it is."], "on_the_method": {"known_error": "In our tests HSE06 and r²SCAN disagreed on which magnets are half-metals, as on Co₂MnSi and Co₂FeSi, and we have no test of one spin's gap against measurement."}}, "run_times": {"this_property": ["HSE06 single point with band energies, 2 runs (6 atoms, 250 k-points, bands at 6 k-points, spin-polarised): 3.9 to 4.3 min each on 16 vCPUs.", "PBEsol+U single point, 6 runs (6 atoms, 54 k-points, spin-polarised): 3 to 6 s each on 4 vCPUs, summing to 27 s.", "PBEsol+U search for the lowest filling of the orbitals (6 atoms, 54 k-points, spin-polarised, light settings): 23 s on 4 vCPUs (Intel Xeon).", "Together these used 2.3 vCPU-hours."]}}